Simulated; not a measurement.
{"formula": "Cr2RhN", "space_group": "P-6m2", "property": "magnetocrystalline anisotropy and orbital moments", "method": {"name": "r²SCAN with spin–orbit coupling, in the projected form, by second variation, summed by tetrahedra, without the spins' canting", "program": "dft", "known_error": "On 20 ferromagnetic metals in our tests, given their measured structures and orders, it had the measured easy direction for 16 and the anisotropy constant within a factor of two for 10, but another order can reverse its sign. r²SCAN has no unique form for spins that can tilt. On 60 random magnets with small cells, in the DFT code but with smearing, older PAW data and coarser k-meshes, the spin–orbit part in its multicollinear form, which we trust less, differed from the projected form's by a median of 21%, and had the other sign for 6."}, "notes": ["The anisotropy is for 0 K, and includes the dipolar energy. We haven't tested the orbital moments against measurements.", "The remaining notes are on the crystal's structure and ground state.", "A non-collinear magnetic order, of which none was calculated, may be lower.", "r²SCAN can give a metal moments that are too large, or that the real one lacks, and can choose the wrong order."], "caution": "The crystal's structure or ground state is in some doubt; see the notes after the results.", "structure": {"cell": {"a": 2.763, "c": 6.767}, "sites": [["Cr", "2g", 0, 0, 0.3156], ["Rh", "1c", "1/3", "2/3", 0], ["N", "1f", "2/3", "1/3", 0.5]], "relaxed_in": "r²SCAN", "starting_structure": "a calculated one from the Alexandria database"}, "values": {"anisotropy_constant_MJ_per_m3": 0.64, "anisotropy_energy_meV_per_magnetic_atom": 0.089, "easy_axis": "a", "hard_axis": "c", "direction_is_clear_of_the_k_point_error": true, "orbital_moments_μB": {"spins along a": {"Cr": -0.01}, "spins along [120]": {"Cr": -0.008}}}, "ground_state": {"method": "r²SCAN", "program": "dft", "energy_above_hull_meV_per_atom": 92, "magnetic_order": "antiferromagnetic"}, "notes_on_the_results": {"notes": ["In the calculated order, spins are opposed in all of the Cr–Cr pairs at 2.50 Å and in 2/3 at 2.76 Å. The real crystal's pattern can be another.", "Spin–orbit coupling is added to the collinear state by second variation. In r²SCAN the spin moments within atomic spheres are Cr ±2.12 μB.", "The easiest direction is a. Spins along [120] cost 0.089 meV per magnetic atom more, and along c, the hardest, 0.161. The barrier between the first two is K = 0.64 MJ/m³, to within about 0.04 from the k-points and how they are summed. The order has less symmetry than the crystal, and this is for the domain whose spins are reversed by the shortest step along [110] and kept by that along a.", "In meV per magnetic atom, the energy along [120] less that along a is made of +0.109 from spin–orbit coupling in second variation with smearing, +0.012 from removing the smearing and −0.032 from the dipolar fields between the atoms (without a sample's shape). Half the change in each element's spin–orbit energy is Cr +0.054, Rh +0.055, N −0.001. That splits what two elements cause together equally between them, and would add up to the first part if second order were exact.", "Orbital moments are means over a site's atoms, projected on orthogonalised (Löwdin) atomic orbitals, in second variation, and positive where parallel to the atom's spin.", "The dipolar part is summed over the spin density of the run without spin–orbit coupling. It leaves out each atom's field on itself, taking an atom to be all the points that lie nearest to it.", "In its projected form, r²SCAN sees the spin density only along the direction that is being tested, so a tilt of the spins away from that direction has no exchange field. Symmetry lets the spins cant when they lie along some of these directions. The projected form leaves out the energy of that canting, which can exceed the whole anisotropy, and reverse its sign.", "The finest k-mesh has 2,000 points. The directions' energies are summed on it by tetrahedra, which have no smearing but converge more slowly with the k-mesh. The density, the spin and orbital moments and the elements' shares have a Gaussian smearing of 0.1 eV. The PAW data and the cutoff, of 561 eV, are the defaults of the DFT code.", "The remaining notes are on the crystal's structure and ground state.", "In its magnetic order, a distortion strains the crystal by up to 0.4% and shifts atoms by up to 0.05 Å, which is averaged out in the structure that is given."]}, "run_times": {"this_property": ["r²SCAN single point (16 atoms, 250 k-points, spin-polarised): 1.9 min on 8 vCPUs (Intel Xeon).", "NumPy and SciPy, dipolar sum over the spin density: 11 s on 8 vCPUs (Intel Xeon).", "r²SCAN single point with force-theorem magnetic anisotropy, continued from the converged state (16 atoms, 250 k-points, 2,000-point k-mesh for the non-self-consistent bands, spin-polarised): 17 min on 8 vCPUs (Intel Xeon).", "Together these used 2.5 vCPU-hours."]}}